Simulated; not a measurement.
{"property": "adsorption energy", "adsorbate": "Te(tBu)2", "adsorbate_name": "bis(tert-butyl)tellurium", "adsorbate_formula": "C8H18Te", "surface": "bare Cu(111)", "series": ["Adsorption of compounds of Te on bare Cu(111), changing the ligands", "Adsorption of Te(tBu)2 on the metals, nitrides and oxides that meet in selective deposition, changing the surface"], "definition": "The energy of the slab with one adsorbate, less those of the relaxed clean slab and the free adsorbate, so that a negative one means binding. It has no zero-point, thermal or spin–orbit term.", "method": "Plane-wave PAW DFT, with a dipole correction and Gaussian smearing of 0.2 eV, extrapolated to none. r²SCAN+rVV10 relaxed the slabs at a cutoff of 570 eV with a shifted 2×2 mesh, and their energies are single points with a shifted 3×3 mesh. rev-vdW-DF2 and vdW-DF2 each relaxed the lowest structure and its references again, with no search of its own (so a looser form may be lower in it) and with the slab scaled to its own lattice, at 510 eV (570 for vdW-DF2). The free adsorbate is in a box, at Γ with 0.01 eV of smearing, relaxed from a conformer that the learned potential OrbMol chose. The DFT code's cutoffs are the middle of a smooth edge, and its single points have its search for lower electronic states. The slab's runs have no spin.", "slab": "The slab was cut from the bulk crystal, with 4 atomic layers. The lowest 2 are held at the bulk's places. Its pattern was then repeated in a wider cell. Its cell has 108 Cu, and one adsorbate on one side, which is 0.67 per nm².", "search": "The learned potential PET-MAD with D3 and another learned potential proposed poses from 240 starts and 48 further moves. DFT took a few steps in 8 trials, and went on to relax 4. The search was for the whole molecule, and didn't look for its reactions, whose products may lie much lower. Starts were put in contact, so a barrier may lie between the gas and a structure here.", "known_errors": "Against 16 measured energies of NH₃ and small organic molecules on Cu, Ag, Au and Pt, r²SCAN+rVV10 failed our check. It missed them by 0.22 eV on average (31% of their mean), always binding too strongly, and changes between like cases by 0.22 eV (42%). The other methods' errors in the energies were 11% in rev-vdW-DF2, 34% in vdW-DF2 and 55% in RPBE (4 cases). None of those adsorbates had Te. Against the RPA on its own structures, on Cu, Ru, Mo and TiN, r²SCAN+rVV10 bound molecules more strongly by 0.42 eV on average (44%, in 38 cases), and atoms and radicals by 0.45 eV (12%, in 17). rev-vdW-DF2 did so by 21% and 13%. In 70 random cases, two searches that were at least as thorough as this one differed by over 0.05 eV in five (by up to 1.2 eV, or about 50%), and in a sixth only one of them found a minimum with the molecule whole. So a lower structure is missed in a few per cent or more. In 25 cases, 1.3 to 2 times the area moved the energy by 0.02 eV on average (1%), and 0.19 at most. On ten metallic faces two more held layers moved CO's and O's energies by 0.06 eV on average (2%), and by 0.13 at most.", "adsorption_energy_eV": {"r²SCAN+rVV10": -1.66, "rev-vdW-DF2": -1.34, "vdW-DF2": -0.9}, "agreement": "The 3 functionals agree on the sign. They span 0.76 eV, or 46% of r²SCAN+rVV10's value.", "log10_of_the_desorption_rate_per_s": {"about": "Only an estimate, which takes the binding energy for the barrier. Its prefactor of 1e16 per second is assumed, and could be off by two or three powers of ten. Each 0.1 eV of error in the energy is about another, and r²SCAN+rVV10 mostly binds too strongly, so the true rate is probably higher, and may lie outside the range. A reaction may come first.", "150 °C": {"r²SCAN+rVV10": -4, "range_over_the_functionals": [-4, 5]}, "300 °C": {"r²SCAN+rVV10": 1, "range_over_the_functionals": [1, 8]}}, "in_r²SCAN+rVV10": {"geometry": {"about": "A bond here is a distance within 0.4 Å of the sum of two covalent radii, or 0.3 Å with H.", "binding": "Its Te is bonded to 2 Cu of the surface.", "bonds_to_the_surface": {"adsorbate Te (which had bonds to 2 C) to surface Cu": {"ang": [2.61, 2.8], "bond_index_ICOBI": [0.27, 0.13]}}, "height_of_its_lowest_Te_over_the_outermost_Cu_ang": 2.48, "its_most_changed_bonds_free_and_adsorbed_ang": {"Te–C": [[2.212, 2.305], [2.212, 2.298]], "C–C": [[1.525, 1.51], [1.523, 1.512], [1.525, 1.514], [1.52, 1.515]]}, "angles_free_and_adsorbed_deg": {"at its bonded Te": [[105.1], [102.1]]}, "largest_move_in_the_slab_but_for_H_ang": {"Cu": 0.15}, "shortest_distance_to_its_periodic_images_ang": 5.31}, "parts_of_the_energy_eV": {"straining_the_slab": 0.07, "straining_the_adsorbate": 0.13, "between_its_periodic_images_without_the_slab": 0.0, "joining_the_two_in_those_shapes": -1.86}, "rVV10's_term_within_the_whole_eV": -0.74, "bader_charges_e": {"net_on_the_adsorbate's_atoms": 0.17, "at_its_closest_bonds_before_and_after": {"adsorbate Te (which had bonds to 2 C)": [0.28, 0.29], "surface Cu": [-0.03, 0.01]}}, "dipole_of_the_free_adsorbate_debye": 1.53, "work_function_clean_and_covered_eV": [4.94, 3.68], "d_band_centre_of_the_clean_site_from_the_fermi_level_eV": {"Cu": -2.6}, "structure": {"about": "In Å, from the slab's nearest atom, with z along the outward normal.", "cell_ang": [[13.081, 0.0, 0.0], [-6.541, 11.329, 0.0], [0.0, 0.0, 30.0]], "adsorbate": ["Te 1.06 -2.97 2.50", "C 0.42 -4.61 5.08", "C -0.33 -4.25 3.81", "C -0.60 -5.50 3.01", "C -1.62 -3.48 4.07", "H 0.62 -3.76 5.73", "H 1.36 -5.12 4.86", "H -0.20 -5.31 5.65", "H 0.31 -6.04 2.75", "H -1.16 -5.28 2.10", "H -1.23 -6.18 3.61", "H -2.11 -3.20 3.13", "H -1.46 -2.58 4.66", "H -2.30 -4.13 4.63", "C 0.00 -0.13 3.36", "C 1.19 -1.01 3.70", "C 2.50 -0.39 3.27", "C 1.23 -1.33 5.18", "H -0.95 -0.58 3.62", "H 0.09 0.82 3.91", "H -0.02 0.13 2.29", "H 2.61 0.58 3.77", "H 3.36 -1.01 3.51", "H 2.52 -0.18 2.19", "H 0.29 -1.72 5.56", "H 2.04 -2.03 5.43", "H 1.43 -0.39 5.72"], "nearest_atoms_of_the_slab": ["Cu 0.00 0.00 0.00", "Cu 0.00 -5.07 -0.01", "Cu 2.20 -1.26 0.00", "Cu -2.19 -6.32 -0.01", "Cu -0.01 -2.53 0.17", "Cu 2.19 1.26 0.00", "Cu -2.20 -3.79 0.00", "Cu 2.21 -3.81 0.09", "Cu 4.38 -0.01 0.00", "Cu 0.01 -7.59 0.00", "Cu 0.00 2.51 0.01", "Cu 2.19 -6.33 0.01", "Cu -2.18 1.24 0.01", "Cu -2.20 -1.27 0.02", "Cu 4.38 -2.53 0.01", "Cu -4.36 -5.06 0.02", "Cu -4.36 -2.54 0.02"]}}, "as_the_other_functionals_relaxed_it": {"rev-vdW-DF2": {"lattice_longer_by_percent": 1.3, "bond_from_its_Te_to_Cu_ang": 2.65}, "vdW-DF2": {"lattice_longer_by_percent": 5.4, "binding": "Its Te is bonded to 1 Cu of the surface.", "bond_from_its_Te_to_Cu_ang": 2.86}}, "orbital_levels_from_the_vacuum_eV": {"about": "An empty level within 1.2 eV of the vacuum is left out.", "r²SCAN+rVV10": {"free_adsorbate": {"highest_filled": -4.74}}}, "runs_below": "They are those on the slab with its adsorbate, and any that ran out of memory. The references' had like inputs, and are left out with their warnings. The first steps were stopped after six on purpose, which the DFT code can call a failure.", "run_times": ["run in the DFT code that needed more memory, 2 runs: 40 to 119 s each on 8 vCPUs (AMD EPYC).", "relaxations with a learned potential, and not DFT (135 atoms): 23 s on one shared H100.", "search for poses with the learned potential PET-MAD-S 1.6.0 and D3 (135 atoms): 1,515 s on 16 vCPUs (Intel Xeon).", "r²SCAN+rVV10 first steps from several poses in the DFT code, 2 runs (135 atoms): 2,980 to 3,316 s each on 8 vCPUs (AMD EPYC).", "r²SCAN+rVV10 relaxation, 4 runs (135 atoms): 1,273 to 2,428 s each on 8 vCPUs (AMD EPYC).", "r²SCAN+rVV10 single point (135 atoms): 1,168 s on 16 vCPUs (AMD EPYC).", "rev-vdW-DF2 relaxation (135 atoms): 699 s on 8 vCPUs (AMD EPYC).", "rev-vdW-DF2 single point (135 atoms): 111 s on 16 vCPUs (AMD EPYC).", "vdW-DF2 relaxation (135 atoms): 570 s on 16 vCPUs (AMD EPYC).", "vdW-DF2 single point (135 atoms): 174 s on 32 vCPUs (AMD EPYC)."]}